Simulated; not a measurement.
{"formula": "Nb7P4", "space_group": "C2/m", "property": "relaxed structure and formation energy", "method": {"name": "r²SCAN", "program": "dft", "known_error": "On compounds other than oxides and halides in our tests, it missed measured formation enthalpies by 0.06 eV per atom and volumes by 1.6% on average. Its competing phases and elements may have used any of our builds. Put on one zero, their energies agreed within 0.13 meV per atom in nine of ten, but about one magnetic run in fifty ended in another state."}, "notes": ["A learned potential took the relaxation's first steps, and DFT finished it. No distortion of lower symmetry was looked for, except any that an order of spins or orbitals brings, so the crystal may be unstable against one.", "The hull is built from a list of measured and predicted phases of these elements, in the same method. Most of those were relaxed by a learned potential and then loosely by DFT, which in a few left the potential's cell as it was.", "In our tests the cohesive energies of 22 transition metals missed by 0.4 eV per atom on average, and a compound carries its elements' errors in proportion.", "The states at the Fermi level are averaged over about 0.1 eV.", "A label such as Nb1 counts that element's sites, in the structure's order.", "The formation energy is relative to bcc Nb and black P (measured enthalpies usually start from red P or else from white P, which lies higher).", "Our list of phases has no other structure of this formula, so none was compared."], "values": {"formation_energy_eV_per_atom": -0.973, "energy_above_hull_meV_per_atom": 0, "cohesive_energy_eV_per_atom": 6.3, "band_gap_eV": 0.0, "states_at_fermi_level_per_eV_per_atom": 0.53, "unenhanced_sommerfeld_coefficient_mJ_per_K2_per_mol_of_atoms": 1.25, "density_g_per_cm3": 7.41, "volume_Å3_per_atom": 15.78, "magnetic_order": "none", "dimensions_of_bonding": 3, "is_polar": false, "nearest_neighbours_Å": {"Nb–P": 2.45}, "neighbours": {"Nb1": "4 P (2 at 2.51 and 2 at 2.68 Å) and 10 Nb (4 at 2.92, 4 at 3.09 and 2 at 3.45 Å)", "Nb2": "4 P (2 at 2.60 and 2 at 2.64 Å) and 10 Nb (4 at 2.86, 4 at 3.07 and 2 at 3.45 Å)", "Nb3 and Nb6": "5 P at 2.45 to 2.61 Å and 10 Nb at 2.86 to 3.50 Å", "Nb4": "5 P (2 at 2.59, 2 at 2.63 and 1 at 2.88 Å) and 12 Nb at 2.98 to 3.50 Å", "Nb5": "4 P (2 at 2.47, 1 at 2.55 and 1 at 2.71 Å) and 10 Nb at 2.91 to 3.45 Å", "Nb7 and Nb8": "5 P (4 at 2.57 to 2.62 and 1 at 2.98 to 3.03 Å) and 11 Nb at 2.91 to 3.53 Å", "P1": "7 Nb at 2.45 to 2.60 Å", "P2 and P4": "9 Nb at 2.47 to 3.03 Å", "P3": "8 Nb at 2.55 to 2.63 Å"}, "lowest_mixture_of_other_formulas": [{"formula": "Nb5P3", "space_group": "Pnma", "share_of_atoms": 0.727, "formation_energy_eV_per_atom": -0.985, "structure_is_from": "the Materials Project"}, {"formula": "Nb2P", "space_group": "Pmma", "share_of_atoms": 0.273, "formation_energy_eV_per_atom": -0.931, "structure_is_from": "the Materials Project"}], "energy_above_that_mixture_meV_per_atom": -3}, "measured": ["Measured at an unlisted temperature: a = 14.950 Å, b = 3.440 Å, c = 13.848 Å and β = 104.74° (Acta Chemica Scandinavica 20, 2427, 1966; COD 1534412). The relaxed volume is 0.8% larger. In the measured cell, the relaxed fractional coordinates put every atom within 0.02 Å of its measured place.", "Measured: volume 15.65 Å³/atom (diffraction)."], "structure": {"cell": {"a": 14.994, "b": 3.451, "c": 13.877, "beta": 104.83}, "sites": [["Nb", "2a", 0, 0, 0], ["Nb", "2d", 0, 0.5, 0.5], ["Nb", "4i", 0.0035, 0, 0.6652], ["Nb", "4i", 0.175, 0, 0.5408], ["Nb", "4i", 0.1951, 0, 0.3119], ["Nb", "4i", 0.2096, 0, 0.8], ["Nb", "4i", 0.3375, 0, 0.0276], ["Nb", "4i", 0.4314, 0, 0.8276], ["P", "4i", 0.0641, 0, 0.8494], ["P", "4i", 0.1741, 0, 0.1123], ["P", "4i", 0.3694, 0, 0.3358], ["P", "4i", 0.3737, 0, 0.602]], "relaxed_in": "r²SCAN", "before_relaxation": {"source": "a measured one from the Crystallography Open Database", "space_group": "C2/m", "cell": {"a": 14.95, "b": 3.44, "c": 13.848, "beta": 104.74}, "sites": [["Nb", "2a", 0, 0, 0], ["Nb", "2d", 0, 0.5, 0.5], ["Nb", "4i", 0.0032, 0, 0.6654], ["Nb", "4i", 0.175, 0, 0.5404], ["Nb", "4i", 0.1953, 0, 0.3119], ["Nb", "4i", 0.2098, 0, 0.8003], ["Nb", "4i", 0.3376, 0, 0.0278], ["Nb", "4i", 0.4313, 0, 0.8268], ["P", "4i", 0.0635, 0, 0.8492], ["P", "4i", 0.174, 0, 0.1124], ["P", "4i", 0.3696, 0, 0.3357], ["P", "4i", 0.3736, 0, 0.6023]]}}, "notes_on_the_results": {"notes": ["Through its 4 to 5 P, each Nb shares a face with 0 to 1 Nb, edges with 8 to 12 Nb, and corners with 12 to 15 Nb (Nb–P–Nb 89 to 144°).", "The relaxed crystal is itself among the listed phases, one from the Materials Project, and the Materials Project or the COD lists a sample in its space group.", "No lower state came from starting with parallel or opposed spins."]}, "run_times": {"relaxation_and_ground_state": ["The learned potential PET-MAD, first guess at the structure, which DFT may not use (22 atoms): 12 s on 4 vCPUs (Intel Xeon).", "r²SCAN single point, 17 runs: from 8 s (22 atoms, 90 k-points, light settings) to 31 s (44 atoms, 48 k-points, spin-polarised, light settings) on 16 vCPUs (AMD EPYC), summing to 4.6 min.", "r²SCAN relaxation (22 atoms, 144 k-points, 6 steps): 26 s on 16 vCPUs (AMD EPYC).", "r²SCAN single point with band energies (22 atoms, 144 k-points, bands at 180 k-points): 26 s on 16 vCPUs (AMD EPYC).", "Together these used 88 vCPU-minutes."]}}